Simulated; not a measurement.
{"formula": "Ti2Ni9Sb", "space_group": "P4/mmm", "property": "Bader charges", "method": {"name": "r²SCAN, with Bader's analysis of the density", "program": "our DFT code", "known_error": "In our tests on over 100 crystals, our DFT code's and VASP's mean charges of an element differed by 0.01 e in the median, and by about 0.3 e at most, in perchlorates, where our DFT code's match a calculation with all the electrons."}, "notes": ["Sites are numbered by element in the order of the structure's list, and are given only where an element's atoms differ by 0.05 e or more.", "A Bader charge is not an oxidation state: in a salt it's usually smaller, and in an alloy it also counts how the atoms share the space.", "Our own script averages the atoms' charges, and gives any maximum of the density on a bond between two like atoms of a non-metal or metalloid to those atoms.", "Electrons between the atoms, as in an electride, count as an atom's unless the density has a maximum there.", "The values leave out spin–orbit coupling."], "values": {"mean_charges_e": {"Ti": 1.46, "Ni": -0.36, "Sb": 0.28}, "charges_of_unlike_sites_e": {"Ni1": -0.15, "Ni2": -0.5, "Ni3": -0.44, "Ni4": -0.29}, "mean_basin_volumes_Å3": {"Ti": 8.9, "Ni": 12.0, "Sb": 16.1}}, "structure": {"cell": {"a": 3.618, "c": 10.809}, "sites": [["Ti", "2g", 0, 0, 0.3376], ["Ni", "1c", 0.5, 0.5, 0], ["Ni", "2e", 0, 0.5, 0.5], ["Ni", "2h", 0.5, 0.5, 0.3366], ["Ni", "4i", 0, 0.5, 0.1757], ["Sb", "1a", 0, 0, 0]], "relaxed_in": "r²SCAN", "starting_structure": "a calculated one from the Alexandria database"}, "ground_state": {"method": "r²SCAN", "program": "our DFT code", "energy_above_hull_meV_per_atom": 19, "magnetic_order": "none"}, "run_times": {"this_property": ["Our DFT code, r²SCAN single point with Bader charges (12 atoms, 588 k-points): 34 s on 4 vCPUs (AMD EPYC)."]}}